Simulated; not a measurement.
{"property": "adsorption energy", "adsorbate": "IMe", "adsorbate_name": "1,3-dimethylimidazol-2-ylidene", "adsorbate_formula": "C5H8N2", "surface": "Ru(0001), with a full layer of H in fcc hollows", "series": ["Adsorption of IMe on Ru(0001), changing how the surface is ended"], "definition": "The energy of the slab with one adsorbate, less those of the relaxed clean slab and the free adsorbate, so that a negative one means binding. It has no zero-point, thermal or spin–orbit term.", "method": "Plane-wave PAW DFT, with a dipole correction and Gaussian smearing of 0.2 eV, extrapolated to none. r²SCAN+rVV10 relaxed the slabs at a cutoff of 570 eV with a shifted 2×2 mesh, and their energies are single points with a shifted 3×3 mesh. rev-vdW-DF2 and vdW-DF2 each relaxed the lowest structure and its references again, with no search of its own (so a looser form may be lower in it) and with the slab scaled to its own lattice, at 510 eV (570 for vdW-DF2). The free adsorbate is in a box, at Γ with 0.01 eV of smearing, relaxed from a conformer that the learned potential OrbMol chose. The DFT code's cutoffs are the middle of a smooth edge, and its single points have its search for lower electronic states. The slab's runs have no spin.", "slab": "The slab was cut from the bulk crystal, with 4 atomic layers. The lowest 2 are held at the bulk's places. Its cell has 64 Ru and 16 H, and one adsorbate on one side, which is 0.99 per nm².", "search": "The learned potential PET-MAD with D3 and another learned potential proposed poses from 240 starts and 48 further moves. DFT took a few steps in 13 trials, and went on to relax 5. The search was for the whole molecule, and didn't look for its reactions, whose products may lie much lower. Starts were put in contact, so a barrier may lie between the gas and a structure here.", "known_errors": "This sort of face wasn't checked against measurements. On others r²SCAN+rVV10 mostly bound small adsorbates too strongly, with mean errors of 23% for atoms, radicals and CO on bare metals, 31% for other molecules there and 41% on bare conducting compounds. Against the RPA on its own structures, on Cu, Ru, Mo and TiN, r²SCAN+rVV10 bound molecules more strongly by 0.42 eV on average (44%, in 38 cases), and atoms and radicals by 0.45 eV (12%, in 17). rev-vdW-DF2 did so by 21% and 13%. In 70 random cases, two searches that were at least as thorough as this one differed by over 0.05 eV in five (by up to 1.2 eV, or about 50%), and in a sixth only one of them found a minimum with the molecule whole. So a lower structure is missed in a few per cent or more. In 25 cases, 1.3 to 2 times the area moved the energy by 0.02 eV on average (1%), and 0.19 at most. On ten metallic faces two more held layers moved CO's and O's energies by 0.06 eV on average (2%), and by 0.13 at most.", "adsorption_energy_eV": {"r²SCAN+rVV10": -1.19, "rev-vdW-DF2": -1.01, "vdW-DF2": -0.81}, "agreement": "The 3 functionals agree on the sign. They span 0.38 eV, or 32% of r²SCAN+rVV10's value.", "lower_product_from_another_start": {"about": "So in r²SCAN+rVV10 the whole adsorbate is at best metastable. The barrier to this wasn't calculated and may be high, and other products may lie lower.", "binding": "It has become C5H9N2 (with H from the slab, with no bond to the surface). Within the slab 3 Ru–H bonds opened.", "energy_from_the_same_zero_eV": {"r²SCAN+rVV10": -1.74, "rev-vdW-DF2": -1.63, "vdW-DF2": -1.58}}, "log10_of_the_desorption_rate_per_s": {"about": "Only an estimate, which takes the binding energy for the barrier. Its prefactor of 1e16 per second is assumed, and could be off by two or three powers of ten. Each 0.1 eV of error in the energy is about another, and r²SCAN+rVV10 mostly binds too strongly, so the true rate is probably higher, and may lie outside the range. A reaction may come first.", "150 °C": {"r²SCAN+rVV10": 2, "range_over_the_functionals": [2, 6]}, "300 °C": {"r²SCAN+rVV10": 6, "range_over_the_functionals": [6, 9]}}, "in_r²SCAN+rVV10": {"geometry": {"about": "A bond here is a distance within 0.4 Å of the sum of two covalent radii, or 0.3 Å with H.", "binding": "1 of its C is bonded to 1 Ru of the surface.", "bonds_to_the_surface": {"adsorbate C (which had bonds to 2 N) to surface Ru (which had 3 H among its neighbours)": {"ang": [2.06], "bond_index_ICOBI": [0.75]}}, "height_of_its_lowest_C_over_the_outermost_Ru_ang": 2.72, "its_most_changed_bonds_free_and_adsorbed_ang": {"C–N": [[1.364, 1.378], [1.364, 1.378], [1.383, 1.375], [1.383, 1.376]]}, "angles_free_and_adsorbed_deg": {"at its bonded C": [[101.7], [102.4]]}, "largest_move_in_the_slab_but_for_H_ang": {"Ru": 0.7}, "shortest_distance_to_its_periodic_images_ang": 5.07}, "parts_of_the_energy_eV": {"straining_the_slab": 1.62, "straining_the_adsorbate": 0.21, "between_its_periodic_images_without_the_slab": 0.01, "joining_the_two_in_those_shapes": -3.03}, "rVV10's_term_within_the_whole_eV": -0.48, "bader_charges_e": {"net_on_the_adsorbate's_atoms": 0.24, "at_its_closest_bonds_before_and_after": {"adsorbate C (which had bonds to 2 N)": [0.79, 0.83], "surface Ru (which had 3 H among its neighbours)": [0.21, 0.41]}}, "dipole_of_the_free_adsorbate_debye": 2.51, "work_function_clean_and_covered_eV": [5.08, 3.24], "d_band_centre_of_the_clean_site_from_the_fermi_level_eV": {"Ru": -1.82}, "other_relaxed_structures": [{"binding": "No atom of it is within bonding distance of the surface, and it has no ordinary hydrogen bond.", "energy_from_the_same_zero_eV": -0.73}], "structure": {"about": "In Å, from the slab's nearest atom, with z along the outward normal.", "cell_ang": [[10.788, 0.0, 0.0], [-5.394, 9.343, 0.0], [0.0, 0.0, 28.0]], "adsorbate": ["C -0.47 0.75 2.41", "N -0.26 2.15 2.71", "C -0.21 2.56 4.02", "C 0.06 3.88 4.01", "N 0.18 4.26 2.69", "C 0.50 5.64 2.38", "C -0.02 3.20 1.84", "H -0.70 0.25 3.35", "H -1.30 0.63 1.72", "H 0.42 0.31 1.97", "H -0.37 1.88 4.84", "H 0.18 4.59 4.81", "H -0.32 6.13 1.87", "H 0.71 6.15 3.32", "H 1.39 5.68 1.75"], "nearest_atoms_of_the_slab": ["H 0.00 0.00 0.00", "Ru -0.01 3.15 -0.22", "H -0.04 4.84 0.14", "H 1.33 7.09 0.08", "H -2.73 0.02 0.10", "H -1.36 7.06 0.10", "H -1.49 2.30 0.22", "H 2.71 4.71 0.10", "H 1.46 2.27 0.25", "Ru -1.38 0.83 -0.94", "Ru 1.34 5.49 -0.94", "H 2.69 0.03 0.11", "Ru -1.37 5.50 -0.93", "Ru 1.34 0.83 -0.93", "Ru -0.02 7.83 -0.93", "H -2.72 4.71 0.11", "H -1.37 -2.29 0.13", "H 1.33 -2.29 0.12", "Ru -0.02 -1.55 -0.94", "H -4.07 2.37 0.12", "Ru 2.68 7.82 -0.92", "H -0.02 9.38 0.12", "Ru 4.04 5.50 -0.93", "Ru -4.07 0.82 -0.92", "Ru -2.72 3.14 -0.92", "Ru 2.67 3.14 -0.92"]}}, "as_the_other_functionals_relaxed_it": {"rev-vdW-DF2": {"lattice_longer_by_percent": 0.5, "bond_from_its_C_to_Ru_ang": 2.08}, "vdW-DF2": {"lattice_longer_by_percent": 3.6, "bond_from_its_C_to_Ru_ang": 2.11}}, "orbital_levels_from_the_vacuum_eV": {"about": "An empty level within 1.2 eV of the vacuum is left out.", "r²SCAN+rVV10": {"free_adsorbate": {"highest_filled": -5.04}}}, "runs_below": "They are those on the slab with its adsorbate, and any that ran out of memory. The references' had like inputs, and are left out with their warnings. The first steps were stopped after six on purpose, which the DFT code can call a failure.", "run_times": ["relaxations with a learned potential, and not DFT (95 atoms): 48 s on one shared H100.", "search for poses with the learned potential PET-MAD-S 1.6.0 and D3 (95 atoms): 1,428 s on 16 vCPUs (AMD EPYC).", "r²SCAN+rVV10 first steps from several poses in the DFT code, 4 runs (95 atoms): 850 to 1,645 s each on 8 vCPUs (AMD EPYC, Intel Xeon).", "r²SCAN+rVV10 relaxation, 4 runs (95 atoms): 71 to 1,980 s each on 8 vCPUs (AMD EPYC, Intel Xeon).", "r²SCAN+rVV10 single point, 4 runs (95 atoms): 372 to 750 s each on 8 vCPUs (AMD EPYC, Intel Xeon).", "rev-vdW-DF2 relaxation, 2 runs (95 atoms): 623 to 1,249 s each on 8 vCPUs (Intel Xeon).", "rev-vdW-DF2 single point, 2 runs (95 atoms): 133 to 163 s each on 8 vCPUs (AMD EPYC, Intel Xeon).", "vdW-DF2 relaxation, 2 runs (95 atoms): 621 to 3,211 s each on 8 vCPUs (Intel Xeon).", "vdW-DF2 single point, 2 runs (95 atoms): 99 to 122 s each on 8 vCPUs (AMD EPYC)."]}